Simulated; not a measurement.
{"formula": "CrTi3V2(PO4)6", "space_group": "R3", "property": "magnetic ground state among collinear orders", "method": {"name": "r²SCAN+U (U = 1 eV on Cr, 1.4 eV on Ti and 1 eV on V)", "program": "dft", "known_error": "On oxides and halides with a U in our tests, it told rightly whether a magnet has a net moment or is an antiferromagnet in 158 of 184, missed measured ordered moments by 0.3 μB on average, and gave an order to 10 of 11 that really have none. Its competing phases and elements may have used any of our builds. Put on one zero, their energies agreed within 0.13 meV per atom in nine of ten, but about one magnetic run in fifty ended in another state."}, "notes": ["The moments are spins alone, and a site's is that within a sphere whose radius is about 0.4 of its atom's shortest bond.", "A label such as Ti2 counts that element's sites, in the structure's order.", "In our tests on oxides, the gap in r²SCAN with a U missed measured ones by 0.5 eV on average, and was about as often too wide as too narrow."], "caution": "Some of these results are doubtful; see the notes after them.", "structure": {"cell": {"a": 8.58, "c": 20.632}, "sites": [["Cr", "3a", 0, 0, -0.002], ["Ti", "3a", 0, 0, 0.2132], ["Ti", "3a", 0, 0, 0.5042], ["Ti", "3a", 0, 0, 0.7174], ["V", "3a", 0, 0, 0.3586], ["V", "3a", 0, 0, 0.8573], ["P", "9b", 0.0049, 0.2928, 0.1065], ["P", "9b", 0.0008, 0.7044, 0.6099], ["O", "9b", 0.0014, 0.7989, 0.6714], ["O", "9b", 0.0175, 0.1952, 0.1672], ["O", "9b", 0.0123, 0.833, 0.2802], ["O", "9b", 0.0248, 0.1938, 0.7833], ["O", "9b", 0.1349, 0.4752, 0.7121], ["O", "9b", 0.1484, 0.675, 0.2167], ["O", "9b", 0.1699, 0.4862, 0.1032], ["O", "9b", 0.1695, 0.6876, 0.6001]], "relaxed_in": "r²SCAN+U (U = 1 eV on Cr, 1.4 eV on Ti and 1 eV on V)", "starting_structure": "a calculated one from the Materials Project"}, "values": {"magnetic_order": "ferrimagnetic", "kind_of_order_is_decided_in_this_method": false, "net_moment_μB_per_formula_unit": 4.0, "magnetisation_T": 0.11, "site_moments_μB": {"Cr": 2.39, "Ti2": 0.06, "Ti3": 0.66, "V1": 2.31, "V2": -2.3}, "list_of_orders": [{"order": "spins opposed in all of the Cr–V2 pairs at 2.94 Å, all of the Ti3–V1 pairs at 4.97 Å and all of the Cr–V1 pairs at 4.98 Å", "energy_meV_per_magnetic_atom": -28}, {"order": "spins opposed in all of the Cr–V2 pairs at 2.94 Å, 1/3 of the Ti3–V1 pairs at 4.97 Å and 1/3 of the Cr–V1 pairs at 4.98 Å", "energy_meV_per_magnetic_atom": -28}, {"order": "spins opposed in all of the Cr–V2 pairs at 2.94 Å, 2/3 of the Ti3–V1 pairs at 4.97 Å and 1/3 of the Cr–V1 pairs at 4.98 Å", "energy_meV_per_magnetic_atom": -28}, {"order": "the ground state's order (spins opposed in all of the Cr–V2 pairs at 2.94 Å, none of the Ti3–V1 pairs at 4.97 Å and none of the Cr–V1 pairs at 4.98 Å)", "energy_meV_per_magnetic_atom": -28}, {"order": "parallel spins", "energy_meV_per_magnetic_atom": 0}]}, "ground_state": {"method": "r²SCAN+U", "program": "dft", "energy_above_hull_meV_per_atom": 8}, "notes_on_the_results": {"notes": ["By their coarse meshes of k-points, the list's energies can be several meV off.", "The magnetic order is undecided, since the lowest states are too close to rank with confidence. One of them has a net moment of 2.0 μB per formula unit, and the values are for another. Spins are opposed in all of the Ti3–V2 pairs at 2.89 Å and in all of the Cr–V2 pairs at 2.90 Å.", "No state is clearly lower than this one, of those found from 33 collinear starts. The list's distances and energies, per magnetic atom, are from rougher runs with fewer k-points, on the structure relaxed from parallel spins. With the two compared states relaxed and with the full k-points, this state lies 33 meV per magnetic atom below parallel spins. The order that is lowest in the list has no final run to set against this one, so the pattern of the opposed spins is in doubt. The list leaves out further states, from −28 up. The atoms that count as magnetic here are all of the Cr, 1/3 of the Ti and all of the V.", "The electrons with a U may settle in several states, and this is the lowest that a search found in this cell."]}}